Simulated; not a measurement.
{"formula": "Cu2MgIn2S5", "space_group": "Cm", "property": "shifts of the vibrations at Γ with pressure", "method": {"name": "harmonic modes at Γ, from force constants by perturbation theory in r²SCAN, in cells with 2% less and more volume, with the shape and atoms relaxed", "program": "The DFT code, with our own scripts for the modes and their slopes", "known_error": "In our tests on 14 insulators without moments, half of 62 measured slopes, all under 10 cm⁻¹ per GPa, were met within 0.4, and nine in ten within 1.1."}, "notes": ["A Grüneisen parameter is −d ln ν/d ln V, and a slope is that times the frequency over the bulk modulus, both at zero pressure and 0 K.", "Under 50 cm⁻¹ neither a Grüneisen parameter nor a slope counts as a value, since a small error in the forces can change them much.", "In our tests, two codes' Grüneisen parameters differed by up to 0.15 for lines above 170 cm⁻¹, and mostly by up to 0.4 for those from 90 to 150, and none under 90 was compared. For a line near 90 cm⁻¹ that pressure softens fast, they were −5.9 and −4.4.", "Polar modes are taken at their transverse frequencies.", "The cell's angles change too, so the axes' changes needn't add up to the volume's.", "The remaining notes are on the crystal's structure and ground state.", "r²SCAN puts Cu's and Ag's filled d levels too high, so such a compound's gap is typically 0.6 to 1.1 eV too narrow, and can close."], "structure": {"cell": {"a": 20.493, "b": 3.955, "c": 5.513, "beta": 105.53}, "sites": [["Cu", "2a", 0, 0, 0], ["Cu", "2a", 0.1956, 0, 0.1993], ["Mg", "2a", 0.4039, 0, 0.4137], ["In", "2a", 0.596, 0, 0.6058], ["In", "2a", 0.7974, 0, 0.8161], ["S", "2a", 0.0983, 0, 0.3319], ["S", "2a", 0.2946, 0, 0.5332], ["S", "2a", 0.4984, 0, 0.7833], ["S", "2a", 0.6975, 0, 0.9841], ["S", "2a", 0.904, 0, 0.1547]], "relaxed_in": "r²SCAN", "starting_structure": "a calculated one, made by putting other elements into a structure from the Materials Project or the Crystallography Open Database and relaxing it with the learned potential PET-OMat"}, "values": {"highest_mode_slope_cm-1_per_GPa": 8.2, "highest_mode_gruneisen_parameter": 1.49, "least_gruneisen_parameter_of_modes_from_50_cm-1": -1.6, "modes": [{"frequency_cm-1": 48, "symmetry": "A″", "allowed_in": "Raman and infrared", "gruneisen_parameter": null, "slope_cm-1_per_GPa": null, "kinetic_energy_and_motion": "In 62%, S 20%, Cu 16%"}, {"frequency_cm-1": 57, "symmetry": "A″", "allowed_in": "Raman and infrared", "gruneisen_parameter": -0.9, "slope_cm-1_per_GPa": -0.7, "kinetic_energy_and_motion": "Cu 63%, S 24%"}, {"frequency_cm-1": 67, "symmetry": "A″", "allowed_in": "Raman and infrared", "gruneisen_parameter": -1.1, "slope_cm-1_per_GPa": -1.0, "kinetic_energy_and_motion": "Cu 48%, In 37%, S 15%"}, {"frequency_cm-1": 73, "symmetry": "A′", "allowed_in": "Raman and infrared", "gruneisen_parameter": 0.3, "slope_cm-1_per_GPa": 0.3, "kinetic_energy_and_motion": "In 45%, Cu 41%"}, {"frequency_cm-1": 81, "symmetry": "A′", "allowed_in": "Raman and infrared", "gruneisen_parameter": 0.2, "slope_cm-1_per_GPa": 0.3, "kinetic_energy_and_motion": "Cu 45%, In 40%"}, {"frequency_cm-1": 86, "symmetry": "A′", "allowed_in": "Raman and infrared", "gruneisen_parameter": 0.9, "slope_cm-1_per_GPa": 1.1, "kinetic_energy_and_motion": "Cu 54%, In 26%"}, {"frequency_cm-1": 91, "symmetry": "A″", "allowed_in": "Raman and infrared", "gruneisen_parameter": -1.6, "slope_cm-1_per_GPa": -2.0, "kinetic_energy_and_motion": "S 43%, Mg 37%, In 16%"}, {"frequency_cm-1": 93, "symmetry": "A′", "allowed_in": "Raman and infrared", "gruneisen_parameter": 1.2, "slope_cm-1_per_GPa": 1.6, "kinetic_energy_and_motion": "Cu 68%, In 18%"}, {"frequency_cm-1": 121, "symmetry": "A′", "allowed_in": "Raman and infrared", "gruneisen_parameter": 1.2, "slope_cm-1_per_GPa": 2.1, "kinetic_energy_and_motion": "In 58%, Cu 28%"}, {"frequency_cm-1": 135, "symmetry": "A′", "allowed_in": "Raman and infrared", "gruneisen_parameter": 2.1, "slope_cm-1_per_GPa": 4.1, "kinetic_energy_and_motion": "Cu 66%, In 26%"}, {"frequency_cm-1": 166, "symmetry": "A′", "allowed_in": "Raman and infrared", "gruneisen_parameter": 1.1, "slope_cm-1_per_GPa": 2.6, "kinetic_energy_and_motion": "S 44%, Mg 29%"}, {"frequency_cm-1": 179, "symmetry": "A′", "allowed_in": "Raman and infrared", "gruneisen_parameter": 2.01, "slope_cm-1_per_GPa": 5.2, "kinetic_energy_and_motion": "S 43%, Mg 25%, Cu 18%; stretches Cu–S"}, {"frequency_cm-1": 230, "symmetry": "A″", "allowed_in": "Raman and infrared", "gruneisen_parameter": 2.84, "slope_cm-1_per_GPa": 9.4, "kinetic_energy_and_motion": "S 75%, Cu 22%; stretches Cu–S"}, {"frequency_cm-1": 246, "symmetry": "A′", "allowed_in": "Raman and infrared", "gruneisen_parameter": 2.15, "slope_cm-1_per_GPa": 7.6, "kinetic_energy_and_motion": "S 79%; stretches Cu–S"}, {"frequency_cm-1": 247, "symmetry": "A″", "allowed_in": "Raman and infrared", "gruneisen_parameter": 2.58, "slope_cm-1_per_GPa": 9.1, "kinetic_energy_and_motion": "S 75%, Cu 23%; stretches Cu–S"}, {"frequency_cm-1": 248, "symmetry": "A′", "allowed_in": "Raman and infrared", "gruneisen_parameter": 2.07, "slope_cm-1_per_GPa": 7.4, "kinetic_energy_and_motion": "S 92%; stretches Cu–S"}, {"frequency_cm-1": 275, "symmetry": "A′", "allowed_in": "Raman and infrared", "gruneisen_parameter": 1.52, "slope_cm-1_per_GPa": 6.0, "kinetic_energy_and_motion": "S 85%"}, {"frequency_cm-1": 282, "symmetry": "A″", "allowed_in": "Raman and infrared", "gruneisen_parameter": 1.4, "slope_cm-1_per_GPa": 5.7, "kinetic_energy_and_motion": "S 85%"}, {"frequency_cm-1": 291, "symmetry": "A′", "allowed_in": "Raman and infrared", "gruneisen_parameter": 1.44, "slope_cm-1_per_GPa": 6.0, "kinetic_energy_and_motion": "S 81%"}, {"frequency_cm-1": 297, "symmetry": "A′", "allowed_in": "Raman and infrared", "gruneisen_parameter": 1.37, "slope_cm-1_per_GPa": 5.8, "kinetic_energy_and_motion": "S 99%"}, {"frequency_cm-1": 298, "symmetry": "A″", "allowed_in": "Raman and infrared", "gruneisen_parameter": 1.48, "slope_cm-1_per_GPa": 6.3, "kinetic_energy_and_motion": "S 86%"}, {"frequency_cm-1": 311, "symmetry": "A′", "allowed_in": "Raman and infrared", "gruneisen_parameter": 1.48, "slope_cm-1_per_GPa": 6.6, "kinetic_energy_and_motion": "S 68%, Mg 26%"}, {"frequency_cm-1": 323, "symmetry": "A′", "allowed_in": "Raman and infrared", "gruneisen_parameter": 1.6, "slope_cm-1_per_GPa": 7.4, "kinetic_energy_and_motion": "S 77%"}, {"frequency_cm-1": 330, "symmetry": "A′", "allowed_in": "Raman and infrared", "gruneisen_parameter": 1.36, "slope_cm-1_per_GPa": 6.4, "kinetic_energy_and_motion": "S 77%"}, {"frequency_cm-1": 337, "symmetry": "A′", "allowed_in": "Raman and infrared", "gruneisen_parameter": 1.29, "slope_cm-1_per_GPa": 6.2, "kinetic_energy_and_motion": "S 78%"}, {"frequency_cm-1": 346, "symmetry": "A″", "allowed_in": "Raman and infrared", "gruneisen_parameter": 1.76, "slope_cm-1_per_GPa": 8.8, "kinetic_energy_and_motion": "Mg 53%, S 47%; stretches Mg–S"}, {"frequency_cm-1": 382, "symmetry": "A′", "allowed_in": "Raman and infrared", "gruneisen_parameter": 1.49, "slope_cm-1_per_GPa": 8.2, "kinetic_energy_and_motion": "Mg 51%, S 48%; stretches Mg–S"}], "bulk_modulus_GPa": 70, "percent_change_of_axes_for_1_percent_of_volume": {"a": 0.33, "b": 0.31, "c": 0.36}}, "ground_state": {"method": "r²SCAN", "program": "dft", "energy_above_hull_meV_per_atom": 23, "magnetic_order": "none"}, "notes_on_the_results": {"notes": ["A separate calculation of its harmonic spectrum, by frozen waves, found no imaginary mode at its own wavevectors."]}, "run_times": {"this_property": ["r²SCAN relaxation in a fixed cell, 7 runs (10 atoms, 192 k-points): from 10 s (1 step) to 32 s (5 steps) on 16 vCPUs (AMD EPYC), summing to 2.5 min.", "r²SCAN DFPT Γ-point phonons with their ground state, 4 runs (10 atoms): from 52 s (192 k-points) to 2.6 min (675 k-points) on 16 vCPUs (AMD EPYC), summing to 8.3 min.", "Together these used 2.9 vCPU-hours."]}}